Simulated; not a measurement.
{"formula": "In2Ge2O7", "space_group": "Fd-3m", "property": "point defect", "of": {"defect": "In vacancy"}, "method": {"name": "r²SCAN supercell at one k-point, searched from several starting structures in PBEsol, corrected for its size, and set against HSE06's band edges", "program": "VASP 6.6.1, with our DFT code for the band edges and the permittivity, and pydefect 0.10.1 for the correction", "known_error": "This sort of defect wasn't checked systematically, but donors' levels deeper than 0.1 eV were 0.4 eV from measured ones on average, and anion vacancies' 0.6 eV, and localised holes were up to 0.8 eV too deep; formation energies were 0.5 eV off for Schottky and Frenkel pairs, nearly all in halides, and a like calculation of neutral oxygen vacancies was 0.8 eV off."}, "notes": ["At a charge of −1 or above, the vacancy's holes can bond the anions around it in many ways. So further starting structures brought those anions together, or moved one towards the empty site. The most promising new structures, if any, were also relaxed in r²SCAN, and count where it finds them clearly lower. A still lower one isn't ruled out.", "O₂ is taken as no richer than at 1000 K and 1 bar, and all else is at 0 K.", "The remaining notes are on the crystal's structure and ground state.", "The gap of an oxide of Zn, Cd, In or tetravalent Sn in r²SCAN is often half the real one."], "caution": "Some of these results are doubtful; see the notes after them.", "structure": {"origin_choice": 2, "cell": {"a": 9.738}, "sites": [["In", "16c", 0, 0, 0], ["Ge", "16d", 0.5, 0.5, 0.5], ["O", "8a", 0.125, 0.125, 0.125], ["O", "48f", 0.4214, 0.125, 0.125]], "relaxed_in": "r²SCAN", "starting_structure": "a calculated one from the Materials Project"}, "values": {"host_band_gap_eV": 3.09, "stable_charges": null, "transition_levels": [{"charges": "+3/+2", "above_valence_band_eV": 0.3, "below_conduction_band_eV": 2.79}, {"charges": "+2/+1", "above_valence_band_eV": null, "below_conduction_band_eV": null}, {"charges": "+1/-2", "above_valence_band_eV": null, "below_conduction_band_eV": null}, {"charges": "-2/-3", "above_valence_band_eV": 1.49, "below_conduction_band_eV": 1.59, "kind": "hole localised at the defect"}], "formation_energy_with_fermi_level_at_valence_band_top_eV": {"+3": 2.99, "+2": 3.29, "+1": null, "0": 5.68, "-2": 7.78, "-3": 9.27}, "formation_energy_with_fermi_level_in_mid_gap_eV": 4.64, "growth_for_these_energies": {"favours_the_defect": "most", "chemical_potentials_from_elements_at_0_K_eV": {"In": -3.02}, "in_equilibrium_with": ["O₂ gas at 1000 K and 1 bar", "solid GeO₂ from the Materials Project"]}, "opposite_growth": {"chemical_potentials_from_elements_at_0_K_eV": {"In": -0.5}, "in_equilibrium_with": ["elemental Ge", "solid In₂O₃ from the Materials Project"], "adds_to_formation_energy_eV": 2.52}, "unpaired_electrons": {"+3": 0, "+2": 1, "+1": 0, "-2": 1, "-3": 0}, "capture_of_a_carrier": {"charge_before": -2, "captures": "electron", "zero_phonon_line_eV": 1.59, "relaxation_energy_eV": 1.23, "mean_phonon_energy_meV": 59, "huang_rhys_factor": 21.0, "classical_barrier_to_nonradiative_capture_eV": 0.03, "emission_peak_if_radiative_eV": null, "emission_width_at_300_K_eV": null}}, "ground_state": {"method": "r²SCAN", "program": "our DFT code", "energy_above_hull_meV_per_atom": 0, "magnetic_order": "none"}, "notes_on_the_results": {"notes": ["Charges from +3 to −3 were calculated, in a supercell of 88 atoms whose images lie 9.7 Å apart. There, at one mean-value k-point, away from Γ, VASP relaxed 36 defect structures with PBEsol, and then, with r²SCAN, the best at each charge that the defect held. A relaxation stops, often at its first step in the second functional, once it is predicted to gain under 4 meV more in the first or 8 meV in the second, and that gain is counted. One that runs out of steps may have up to 50 meV left. The size correction (after Kumagai and Oba) uses a static permittivity of 19.8.", "Aligned by the mean electrostatic potential, HSE06's valence-band top lies 0.80 eV below r²SCAN's, and its conduction-band bottom 0.21 eV above r²SCAN's, whose gap is 2.07 eV with the supercell's settings. Unless it is said below, a deep level stays put while those edges move, so its depth changes by that edge's shift.", "At the level (−2/−3) the hole is localised on a single O (one with 2 Ge and 1 In neighbours). Its energy is taken from the orbital that it empties, in the distorted cell with that orbital filled, since r²SCAN would spread it out, and moves with the valence-band top from r²SCAN to HSE06.", "At a charge of −3, its 8 nearest O (at first 2.11 to 2.40 Å away) move about 0.15 Å outwards. At a charge of +2, with one unpaired electron and 75% of the atoms' spin on two O, one O atom nearby moves 2.2 Å, into the empty site, and then has 1 O at 1.20 Å, while one other O atom moves 1.1 Å towards the site. At a charge of +3, one O atom nearby moves 2.4 Å, into the empty site, and then has 1 O at 1.27 Å, while one other O atom moves 1.5 Å towards the site. At a charge of −2 the defect has the localised hole. 73% of its orbital is on one O. The O's 2 bonds to Ge, of 1.84 Å, lengthen by 0.08 Å, and its bond to In, of 2.26 Å, lengthens by 0.25 Å.", "At a charge of +1 it or the atoms near it can rearrange, but the best such structure that was found misses being stable by 0.36 eV where it comes nearest: one O atom nearby moves 2.2 Å, into the empty site, and then has 2 O at 1.40 to 1.62 Å.", "At a charge of −2 the defect can capture an electron from the conduction-band bottom, which frees 1.59 eV. The atoms then move, by 2.8 amu^½ Å in mass-weighted distance, and give 1.23 eV to phonons, so the emission peaks at 0.36 eV. Of that relaxation, 0.46 eV is the correction for the cell's size, mostly for the ions' polarisation beyond it. The motion and its forces are only those within the cell. By the forces that set off that motion, the phonons' mean energy is 59 meV, and so the Huang–Rhys factor is 21. That makes the band 0.63 eV wide at half its height in the cold, and 0.70 eV at 300 K. The two states' parabolas cross 0.03 eV up, which is the classical barrier to capture without light. Any error in HSE06's gap passes into these energies. Stiff modes rule the phonons' mean energy, so the Huang–Rhys factor is a lower bound. By these energies so much of what the capture frees goes to phonons that it would hardly give light, so its peak and width are only for information. In our tests in GaN, this method's emission peaks were 0.15 to 0.9 eV too low.", "The closed shell at a charge of +1 came out unstable beside a stable open one, from whose structure it wasn't started. So a lower form or spin of it may have been missed, and its energy and levels aren't settled. With the Fermi level at the valence-band top, Ge on In's site and a distant vacancy of Ge together cost 1.9 eV less, so there this vacancy may turn into such a pair. By this method a hole also traps itself in the perfect crystal, by 0.65 eV, so no more than the rest of its depth binds it to the defect.", "These numbers aren't settled, and are only for information. The charges that came out stable are +3, +2, −2 and −3. With the Fermi level at the valence-band top, the formation energy came out at 4.77 eV at a charge of +1. Counted from the valence-band top, the runs put the level (+2/−2) at 1.12 eV.", "With the Fermi level at the valence-band top, the formation energy is 7.73 eV at a charge of −1. By these runs that charge is never stable.", "The size correction reaches 1.9 eV, so the energy at a charge of −3 is less sure. The level (+3/+2) lies inside r²SCAN's own valence band, and would leave the gap if it moved with that edge to HSE06's. By this method, the last hole at a charge of +3 is bound hardly more deeply, if at all, than one that traps itself in the perfect crystal, which gains 0.65 eV with its self-interaction avoided. So it may belong or pass to the host, and that charge may not be stable. Only the nearest neighbours are listed, so longer bonds may be left out. HSE06 often makes so wide a gap too narrow, by a few tenths of an eV or, in the widest, by over 2 eV, so levels may lie further from one edge or both than is given, and one just inside the true gap may be missed. The edges' error also passes into the formation energies of charged states, and of those with a shallow or localised carrier."]}, "run_times": {"this_property": ["Our DFT code, r²SCAN single point (22 atoms, 4×4×4 k-mesh): 5 s on 4 vCPUs (AMD EPYC 9R45).", "Our DFT code, HSE06 single point with band energies (22 atoms, 4×4×4 k-mesh, bands at 1 k-point): 37 s on 16 vCPUs (AMD EPYC).", "Our DFT code, r²SCAN single point with band energies (22 atoms, 5×5×5 k-mesh, bands at 4 k-points): 7 s on 4 vCPUs (AMD EPYC 9R45).", "Our DFT code, r²SCAN DFPT Γ-point phonons, permittivity and Born charges with their ground state (22 atoms, 4×4×4 k-mesh, further k-points of its own for the field's response): 2.2 min on 4 vCPUs (Intel Xeon).", "pydefect, finite-size charge corrections, 46 runs: 2 to 6 s each on 4 vCPUs (AMD EPYC), summing to 1.9 min.", "Its runs, timed or not, include those on the perfect crystal, and any on an element, but not those behind its hull of competing phases."]}}